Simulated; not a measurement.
{"formula": "LaIn2", "space_group": "Imma", "property": "surface energy and work function", "of": {"face": "(0 1 1)", "termination": "La, with In at 0.14 Å beneath it as cut"}, "method": {"name": "r²SCAN on a slab", "program": "dft", "known_error": "In our r²SCAN tests on four faces of Fe and Ni, work functions were 0.25 to 1.0 eV too low, and Fe's mean surface energy matched measurement; other magnets' are untested."}, "notes": ["The slab was started in the crystal's magnetic order, and no other was tried at the face.", "The surface stress is rough: in our test on one face of a metal, it went from 0.8 to 1.9 N/m with the mesh and the thickness.", "The cut breaks 20.9 La–In (3.48 to 3.50 Å), 3.5 In–In (3.06 Å) and 3.5 La–La (4.03 Å) bonds per nm², for the two new faces together.", "The slab is bare and stoichiometric. A learned potential (PET-OMat) chose its cut and starting positions, from which r²SCAN relaxed it. A reconstruction may have been missed, and no other thickness was tried."], "caution": "The crystal's structure or ground state is in some doubt; see the notes after the results.", "values": {"surface_energy_J_per_m2": 0.78, "work_function_eV": 3.01, "tensile_surface_stress_averaged_over_directions_N_per_m": 0.9, "outer_atoms_move_out_from_slab_middle_A": {"La": -0.13}}, "structure": {"cell": {"a": 4.778, "b": 7.75, "c": 9.219}, "sites": [["La", "4e", 0, 0.25, 0.0597], ["In", "8h", 0, 0.0536, 0.6597]], "relaxed_in": "r²SCAN", "starting_structure": "a calculated one from the Materials Project", "slab": {"atoms": 12, "thickness_A": 11.9, "surface_cell": {"a": 4.78, "b": 6.48, "gamma": 68.4}}}, "ground_state": {"method": "r²SCAN", "program": "dft", "energy_above_hull_meV_per_atom": 0, "magnetic_order": "ferromagnetic"}, "notes_on_the_results": {"notes": ["The remaining notes are on the crystal's structure and ground state.", "Learned potentials relaxed some other structures of this formula and put them higher, and DFT didn't calculate them, so one may still be lower.", "DFT often gives a metal weak moments that the real one lacks, so this one's may not be real."]}, "run_times": {"this_property": ["The learned potential PET-OMat, first guess at the structure, which DFT may not use (6 atoms): 13 s on 4 vCPUs (Intel Xeon).", "The learned potential PET-OMat, screening and relaxations of candidate slabs, 4 runs (at most 96 atoms): from 23 s (1 face) to 77 s (12 faces) on 16 vCPUs, summing to 2.5 min.", "r²SCAN relaxation in a fixed cell, 6 runs (spin-polarised, cell with vacuum): from 47 s (18 atoms, 40 k-points, 5 steps) to 3.3 min (12 atoms, 64 k-points, 14 steps) on 16 vCPUs, summing to 11 min.", "r²SCAN single point, 9 runs: from 26 s (12 atoms, 144 k-points, cell with vacuum) to 3.2 min (6 atoms, 1,584 k-points, spin-polarised) on 16 vCPUs (Intel Xeon), summing to 14 min.", "Together these used 7.1 vCPU-hours.", "These runs were for 5 cuts of its faces together."]}}